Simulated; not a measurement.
{"formula": "NaLaSiO4", "space_group": "Pnma", "property": "Bader charges", "method": {"name": "r²SCAN, with Bader's analysis of the density", "program": "our DFT code", "known_error": "In our tests on over 100 crystals, our DFT code's and VASP's mean charges of an element differed by 0.01 e in the median, and by about 0.3 e at most, in perchlorates, where our DFT code's match a calculation with all the electrons."}, "notes": ["A Bader charge is not an oxidation state: in a salt it's usually smaller, and in an alloy it also counts how the atoms share the space.", "Our own script averages the atoms' charges, and gives any maximum of the density on a bond between two like atoms of a non-metal or metalloid to those atoms.", "The remaining notes are on the crystal's structure and ground state.", "The gap in r²SCAN is typically 20 to 30% too narrow, by our tests."], "structure": {"cell": {"a": 7.084, "b": 5.466, "c": 9.631}, "sites": [["Na", "4c", 0.1631, 0.25, 0.0559], ["La", "4c", 0.5015, 0.25, 0.8061], ["Si", "4c", 0.227, 0.25, 0.4161], ["O", "4c", -0.0029, 0.25, 0.4307], ["O", "4c", 0.3191, 0.25, 0.5723], ["O", "8d", 0.2081, 0.5043, 0.8347]], "relaxed_in": "r²SCAN", "starting_structure": "a calculated one from the Materials Project"}, "values": {"mean_charges_e": {"Na": 0.9, "La": 2.23, "Si": 3.3, "O": -1.61}, "mean_basin_volumes_Å3": {"Na": 9.1, "La": 17.7, "Si": 2.8, "O": 15.9}}, "ground_state": {"method": "r²SCAN", "program": "our DFT code", "energy_above_hull_meV_per_atom": 7, "magnetic_order": "none"}, "notes_on_the_results": {"notes": ["The remaining notes are on the crystal's structure and ground state.", "The crystal lies 7 meV per atom above another structure of this formula, one from the Materials Project in space group Pna2_1."]}, "run_times": {"this_property": ["Our DFT code, r²SCAN single point with Bader charges (28 atoms, 96 k-points): 20 s on 16 vCPUs (Intel Xeon)."]}}